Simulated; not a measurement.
{"formula": "LiVO(AsO4)", "space_group": "Pnma", "property": "magnetic ground state among collinear orders", "method": {"name": "r²SCAN+U (U = 1 eV on V)", "program": "dft", "known_error": "On oxides and halides with a U in our tests, it told rightly whether a magnet has a net moment or is an antiferromagnet in 158 of 184, missed measured ordered moments by 0.3 μB on average, and gave an order to 10 of 11 that really have none. Its competing phases and elements may have used one too. Put on one zero, their energies agreed within 0.13 meV per atom in nine of ten, but about one magnetic run in fifty ended in another state."}, "notes": ["The moments are spins alone, and a site's is that within a sphere whose radius is about 0.4 of its atom's shortest bond.", "A label such as O3 counts that element's sites, in the structure's order.", "A U can give moments to a compound with one d electron that really has none, as it does the metal SrVO₃, and VO₂, whose ions really pair."], "caution": "Some of these results are doubtful; see the notes after them.", "values": {"magnetic_order": "antiferromagnetic", "kind_of_order_is_decided_in_this_method": true, "net_moment_μB_per_formula_unit": 0.0, "site_moments_μB": {"V": [0.72, -0.72], "O3": [0.09, -0.09]}, "list_of_orders": [{"order": "spins opposed in half of the V–V pairs at 3.78 Å, half at 5.07 Å and all at 7.46 Å", "energy_meV_per_magnetic_atom": -2.4}, {"order": "the ground state's order (spins opposed in none of the V–V pairs at 3.78 Å, all at 5.07 Å and none at 7.46 Å)", "energy_meV_per_magnetic_atom": -2.3}, {"order": "spins opposed in all of the V–V pairs at 3.78 Å, none at 5.07 Å and none at 7.46 Å", "energy_meV_per_magnetic_atom": -2.3}, {"order": "spins opposed in none of the V–V pairs at 3.78 Å, half at 5.07 Å and none at 7.46 Å", "energy_meV_per_magnetic_atom": -1.6}, {"order": "parallel spins", "energy_meV_per_magnetic_atom": 0}]}, "structure": {"cell": {"a": 7.525, "b": 6.472, "c": 7.457}, "sites": [["Li", "4a", 0, 0, 0], ["V", "4c", 0.1723, 0.25, 0.2739], ["As", "4c", 0.3758, 0.25, 0.874], ["O", "4c", 0.0626, 0.25, 0.5055], ["O", "4c", 0.1885, 0.25, 1.0009], ["O", "4c", 0.3828, 0.25, 0.3313], ["O", "8d", 0.1266, 0.5451, 0.2346]], "relaxed_in": "r²SCAN+U (U = 1 eV on V)", "starting_structure": "a measured one from the Crystallography Open Database"}, "ground_state": {"method": "r²SCAN+U", "program": "dft", "energy_above_hull_meV_per_atom": 0}, "notes_on_the_results": {"notes": ["By their coarse meshes of k-points, the list's energies can be several meV off.", "Spins are parallel out to 3.78 Å, and opposed in all of the V–V pairs at 5.07 Å and in all at 5.35 Å. The spins form alternating (001) layers, 3.7 Å apart.", "This is the lowest state found from 16 collinear starts. The list's distances and energies, per V, are from rougher runs with fewer k-points, on the structure relaxed from parallel spins. With the full k-points, and relaxed only where that promised a gain, this state lies 2.3 meV per V below parallel spins. Relaxing this order promised next to no gain, so its structure is the one to which the parallel start relaxed. The list leaves out further states, from −1.6 up.", "The electrons with a U may settle in several states, and this is the lowest that a search found in this cell."]}}